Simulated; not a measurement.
{"material": "amorphous Mg₀.₉La₀.₁O₀.₆₄N₀.₂₇ on Si", "family": "amorphous insulators on silicon, germanium and other cubic channels", "design": {"channel": "Si", "host": "Mg", "guest": "La", "share": 0.1, "nitrogen": 0.3}, "what": "one cell of amorphous Mg₀.₉La₀.₁O₀.₆₄N₀.₂₇", "formula": "La7Mg62N19O44", "method": "Quenched from the melt with the learned potential PET-MAD, which also gave the vibrations, and relaxed with its cell in r²SCAN (our DFT code). The gap with vibrations is from one snapshot, so its difference from the gap at rest is noisy. A gap is at Γ. It passes over one filled level for every 20 anions, and up to as many empty ones that are spread over fewer than ten atoms. The optical permittivity is from r²SCAN in VASP.", "check_against_measurements": {"summary": "This method failed its check, against internal photoemission from one group on 12 channels and photoemission from seven groups on silicon. Between channels, a change in the insulator's conduction edge over the channel's valence edge was 0.68 eV off (root mean square), where 0.5 was allowed and predicting no change gives 0.70. A change of insulator was 0.69 eV off for electrons, against 0.64, and 0.87 for holes, against 0.92. Without silica, both were about twice as far off as predicting no change. Against internal photoemission, the conduction edges of insulators other than silica lay 0.5 eV too low on silicon, on average, and 0.5 eV too high on germanium. Barriers for holes were 0.7 eV too high on average, and Al₂O₃'s and HfO₂'s on silicon 0.9 to 2.3 eV too high. Nine of the alloy channels weren't compared, SiGe among them. The channel's gap, which the barrier for electrons subtracts, is unchecked, as are the density, the permittivity and the bonds.", "properties": {}}, "caveats": ["By our own rule, a cell is partly crystallised if its cations' strongest Bragg peak is over half a perfect crystal's. Glassy ones have 0.15 to 0.4 of it, and some lie between.", "The hybrid's gaps of these glasses can miss those of real films by about 2 eV either way. Silica's is 9.9 eV against a measured 8.9 (Afanas'ev and Stesmans, 2000)."], "quench_ps": 13.8, "partly_crystallised": false, "density_g_cm3": 3.415, "optical_permittivity_zz": 3.839, "gap_ev": {"r2scan": 2.12, "hse06": 2.797, "dielectric_dependent_pbe0": 3.586, "dielectric_dependent_pbe0_with_vibrations": 3.342}, "cations": {"La": {"anions_around": 6.0, "median_bond_angstrom": 2.531}, "Mg": {"anions_around": 4.29, "median_bond_angstrom": 2.055}}, "largest_force_left_ev_angstrom": 0.042, "structure_from_learned_potential": {"lattice_angstrom": [[11.883, 0.0, 0.0], [0.0, 11.883, 0.0], [0.0, 0.0, 11.883]], "sites_fractional": [["Mg", 0.756, 0.0585, 0.6882], ["N", 0.4609, 0.6732, 0.8822], ["O", 0.0155, 0.0786, 0.4365], ["Mg", 0.7744, 0.3252, 0.3422], ["Mg", 0.4038, 0.8695, 0.6955], ["Mg", 0.0347, 0.1782, 0.7389], ["O", 0.8085, 0.0135, 0.0216], ["N", 0.7335, 0.529, 0.8977], ["Mg", 0.388, 0.0779, 0.4107], ["O", 0.5379, 0.3694, 0.7708], ["La", 0.8686, 0.4001, 0.8336], ["Mg", 0.3117, 0.6132, 0.9554], ["O", 0.8807, 0.7922, 0.1047], ["La", 0.5741, 0.8296, 0.9089], ["Mg", 0.2098, 0.8716, 0.267], ["O", 0.0364, 0.8205, 0.6618], ["Mg", 0.1919, 0.6006, 0.155], ["Mg", 0.2904, 0.8877, 0.9224], ["Mg", 0.5003, 0.6771, 0.4877], ["Mg", 0.0367, 0.5237, 0.0045], ["Mg", 0.1873, 0.3227, 0.9551], ["Mg", 0.9799, 0.4472, 0.2366], ["O", 0.4128, 0.192, 0.8352], ["Mg", 0.9073, 0.9604, 0.1435], ["O", 0.6349, 0.2695, 0.2559], ["O", 0.1721, 0.2487, 0.8041], ["Mg", 0.0841, 0.7251, 0.8669], ["O", 0.5784, 0.8665, 0.7092], ["N", 0.3891, 0.994, 0.5761], ["O", 0.4203, 0.953, 0.843], ["O", 0.4218, 0.3823, 0.2449], ["O", 0.0597, 0.1685, 0.1384], ["O", 0.0578, 0.3202, 0.3621], ["O", 0.8075, 0.28, 0.9898], ["N", 0.6446, 0.6358, 0.1113], ["Mg", 0.6473, 0.2601, 0.7167], ["O", 0.6503, 0.1437, 0.8425], ["Mg", 0.0932, 0.9248, 0.78], ["Mg", 0.6141, 0.1861, 0.4737], ["Mg", 0.3647, 0.1227, 0.9857], ["Mg", 0.6427, 0.4947, 0.7593], ["O", 0.121, 0.7245, 0.2362], ["La", 0.1429, 0.439, 0.7263], ["Mg", 0.4416, 0.639, 0.7162], ["N", 0.7124, 0.4785, 0.3787], ["O", 0.1235, 0.4485, 0.1507], ["O", 0.2586, 0.2, 0.4737], ["N", 0.3254, 0.4185, 0.6408], ["O", 0.9034, 0.5496, 0.1117], ["Mg", 0.9557, 0.2745, 0.0671], ["O", 0.7857, 0.2173, 0.4642], ["Mg", 0.3722, 0.5327, 0.2831], ["Mg", 0.7947, 0.1363, 0.9142], ["N", 0.5665, 0.8877, 0.1685], ["Mg", 0.4792, 0.2421, 0.1848], ["Mg", 0.7101, 0.7899, 0.1654], ["Mg", 0.3263, 0.8625, 0.4793], ["O", 0.2664, 0.474, 0.3981], ["Mg", 0.1904, 0.7424, 0.6402], ["O", 0.5993, 0.8119, 0.4669], ["O", 0.518, 0.1417, 0.0604], ["Mg", 0.9242, 0.6833, 0.2303], ["O", 0.0665, 0.9353, 0.1938], ["N", 0.2855, 0.9837, 0.0593], ["Mg", 0.519, 0.0683, 0.773], ["N", 0.9382, 0.8031, 0.4267], ["O", 0.5396, 0.3947, 0.0184], ["Mg", 0.3846, 0.4245, 0.0742], ["Mg", 0.559, 0.3919, 0.3483], ["Mg", 0.0815, 0.7138, 0.4085], ["O", 0.8794, 0.3138, 0.2144], ["N", 0.7525, 0.3867, 0.6683], ["Mg", 0.4077, 0.9929, 0.1743], ["Mg", 0.9936, 0.9358, 0.3417], ["O", 0.3058, 0.2725, 0.0568], ["Mg", 0.7719, 0.8603, 0.401], ["N", 0.7751, 0.9522, 0.5618], ["Mg", 0.8875, 0.8288, 0.5872], ["O", 0.1679, 0.8627, 0.4354], ["Mg", 0.8543, 0.6459, 0.4331], ["Mg", 0.079, 0.953, 0.5427], ["Mg", 0.3377, 0.3428, 0.4795], ["Mg", 0.664, 0.7527, 0.6186], ["Mg", 0.8614, 0.2897, 0.5898], ["N", 0.9899, 0.5848, 0.8142], ["O", 0.7697, 0.7732, 0.8892], ["O", 0.1422, 0.6602, 0.0057], ["O", 0.9822, 0.5685, 0.3508], ["Mg", 0.3789, 0.3599, 0.8038], ["O", 0.0298, 0.3658, 0.9507], ["N", 0.5709, 0.5813, 0.6201], ["O", 0.2792, 0.4544, 0.8996], ["La", 0.2218, 0.2727, 0.2373], ["Mg", 0.0709, 0.7983, 0.0868], ["O", 0.6076, 0.124, 0.6305], ["Mg", 0.5505, 0.2492, 0.9317], ["Mg", 0.0928, 0.2167, 0.4864], ["Mg", 0.6536, 0.6086, 0.2902], ["N", 0.3555, 0.7223, 0.5845], ["Mg", 0.8429, 0.0654, 0.4531], ["Mg", 0.5843, 0.9657, 0.5535], ["O", 0.2223, 0.8065, 0.7932], ["Mg", 0.5303, 0.8884, 0.337], ["N", 0.0468, 0.8959, 0.9411], ["O", 0.5037, 0.3152, 0.4833], ["N", 0.1212, 0.5919, 0.5642], ["Mg", 0.9649, 0.1773, 0.2824], ["O", 0.1155, 0.0487, 0.6745], ["O", 0.4922, 0.634, 0.3295], ["N", 0.3571, 0.5912, 0.1215], ["O", 0.7683, 0.7218, 0.3049], ["Mg", 0.7956, 0.6466, 0.0161], ["La", 0.2936, 0.1409, 0.6678], ["La", 0.7213, 0.4157, 0.1058], ["O", 0.8726, 0.1556, 0.7629], ["Mg", 0.8768, 0.8774, 0.9489], ["N", 0.8169, 0.6651, 0.6117], ["O", 0.3728, 0.1409, 0.2589], ["Mg", 0.0969, 0.4748, 0.4322], ["Mg", 0.4981, 0.4209, 0.6124], ["Mg", 0.5659, 0.5629, 0.9733], ["N", 0.8392, 0.0159, 0.2868], ["O", 0.0244, 0.2963, 0.6178], ["O", 0.3651, 0.9094, 0.3225], ["Mg", 0.2865, 0.5628, 0.5399], ["La", 0.6722, 0.0703, 0.1839], ["O", 0.5643, 0.047, 0.3948], ["Mg", 0.4848, 0.7006, 0.1631], ["Mg", 0.718, 0.5114, 0.5519], ["Mg", 0.8207, 0.651, 0.7925], ["Mg", 0.9845, 0.6398, 0.6478], ["Mg", 0.1243, 0.0263, 0.0663]]}, "structure_after_r2scan": {"lattice_angstrom": [[12.111, -0.04, -0.082], [-0.04, 11.645, -0.23], [-0.082, -0.23, 11.898]], "sites_fractional": [["Mg", 0.7458, 0.0369, 0.6874], ["N", 0.4538, 0.6997, 0.91], ["O", 0.0169, 0.0689, 0.4514], ["Mg", 0.771, 0.3388, 0.3387], ["Mg", 0.4386, 0.8704, 0.6786], ["Mg", 0.0278, 0.1733, 0.7335], ["O", 0.7957, 0.0126, 0.0221], ["N", 0.7325, 0.5292, 0.8998], ["Mg", 0.387, 0.081, 0.4116], ["O", 0.5424, 0.3569, 0.7647], ["La", 0.8721, 0.4039, 0.8361], ["Mg", 0.304, 0.6171, 0.9674], ["O", 0.8791, 0.786, 0.1079], ["La", 0.5843, 0.8688, 0.9162], ["Mg", 0.2059, 0.8568, 0.287], ["O", 0.0334, 0.821, 0.6573], ["Mg", 0.1893, 0.5983, 0.1626], ["Mg", 0.3176, 0.8677, 0.9075], ["Mg", 0.5025, 0.6654, 0.5106], ["Mg", 0.0355, 0.519, 0.0132], ["Mg", 0.1864, 0.3202, 0.9489], ["Mg", 0.9748, 0.4506, 0.2325], ["O", 0.4099, 0.1918, 0.8319], ["Mg", 0.9272, 0.0012, 0.1298], ["O", 0.6293, 0.2756, 0.267], ["O", 0.1673, 0.2522, 0.7952], ["Mg", 0.0789, 0.7218, 0.8792], ["O", 0.607, 0.9045, 0.7081], ["N", 0.4076, 0.0015, 0.5735], ["O", 0.429, 0.9516, 0.8252], ["O", 0.4145, 0.3793, 0.2371], ["O", 0.0293, 0.146, 0.1282], ["O", 0.0577, 0.3094, 0.3603], ["O", 0.8031, 0.2805, 0.9843], ["N", 0.6415, 0.6261, 0.117], ["Mg", 0.6624, 0.2567, 0.7109], ["O", 0.648, 0.1365, 0.8327], ["Mg", 0.0862, 0.9202, 0.7919], ["Mg", 0.6189, 0.1981, 0.4573], ["Mg", 0.3683, 0.124, 0.9816], ["Mg", 0.6455, 0.4842, 0.7635], ["O", 0.1135, 0.717, 0.2463], ["La", 0.1453, 0.4419, 0.7265], ["Mg", 0.4391, 0.6396, 0.7369], ["N", 0.7201, 0.4927, 0.3918], ["O", 0.1199, 0.445, 0.1569], ["O", 0.2574, 0.1944, 0.4784], ["N", 0.3283, 0.4237, 0.6459], ["O", 0.9017, 0.5437, 0.1105], ["Mg", 0.948, 0.2718, 0.0629], ["O", 0.7938, 0.2257, 0.4512], ["Mg", 0.3702, 0.5317, 0.287], ["Mg", 0.7903, 0.131, 0.9087], ["N", 0.5633, 0.8838, 0.1586], ["Mg", 0.4792, 0.2358, 0.1943], ["Mg", 0.7087, 0.7857, 0.1638], ["Mg", 0.3407, 0.8578, 0.4835], ["O", 0.2616, 0.4646, 0.3978], ["Mg", 0.1933, 0.7492, 0.6416], ["O", 0.5711, 0.8116, 0.4709], ["O", 0.5231, 0.1482, 0.0573], ["Mg", 0.9257, 0.6967, 0.2463], ["O", 0.0849, 0.9357, 0.2005], ["N", 0.2948, 0.9797, 0.037], ["Mg", 0.5209, 0.0709, 0.7444], ["N", 0.9442, 0.8025, 0.4107], ["O", 0.5329, 0.4018, 0.0027], ["Mg", 0.3866, 0.4239, 0.0723], ["Mg", 0.5529, 0.4125, 0.3575], ["Mg", 0.0791, 0.7055, 0.4184], ["O", 0.873, 0.3173, 0.2119], ["N", 0.7597, 0.3905, 0.6695], ["Mg", 0.3947, 0.9856, 0.1717], ["Mg", 0.9942, 0.9431, 0.3342], ["O", 0.2966, 0.2688, 0.0538], ["Mg", 0.7911, 0.8713, 0.3823], ["N", 0.773, 0.943, 0.5439], ["Mg", 0.8938, 0.8273, 0.5716], ["O", 0.1819, 0.845, 0.4583], ["Mg", 0.8421, 0.6308, 0.4284], ["Mg", 0.0818, 0.9456, 0.5463], ["Mg", 0.336, 0.3397, 0.4855], ["Mg", 0.6816, 0.7881, 0.6047], ["Mg", 0.8661, 0.3104, 0.5729], ["N", 0.9818, 0.587, 0.8162], ["O", 0.7576, 0.7756, 0.8938], ["O", 0.1376, 0.6556, 0.0149], ["O", 0.9788, 0.5622, 0.3575], ["Mg", 0.3847, 0.3629, 0.8056], ["O", 0.0304, 0.3596, 0.9534], ["N", 0.5712, 0.581, 0.6435], ["O", 0.2821, 0.4563, 0.9029], ["La", 0.2246, 0.2806, 0.2361], ["Mg", 0.0615, 0.7951, 0.0966], ["O", 0.6227, 0.1309, 0.6109], ["Mg", 0.5509, 0.247, 0.9218], ["Mg", 0.0951, 0.2119, 0.4856], ["Mg", 0.6431, 0.6136, 0.2979], ["N", 0.3614, 0.7226, 0.5994], ["Mg", 0.8482, 0.0715, 0.458], ["Mg", 0.5872, 0.9795, 0.5317], ["O", 0.2066, 0.7941, 0.8044], ["Mg", 0.5267, 0.8845, 0.3287], ["N", 0.0339, 0.8962, 0.9533], ["O", 0.4997, 0.3185, 0.4797], ["N", 0.1216, 0.5908, 0.5672], ["Mg", 0.9544, 0.1881, 0.2823], ["O", 0.118, 0.04, 0.6839], ["O", 0.4985, 0.579, 0.3689], ["N", 0.3519, 0.5962, 0.1323], ["O", 0.7592, 0.7269, 0.3066], ["Mg", 0.8007, 0.6442, 0.0193], ["La", 0.2883, 0.1327, 0.6744], ["La", 0.7124, 0.4186, 0.0998], ["O", 0.8715, 0.133, 0.7634], ["Mg", 0.8701, 0.8728, 0.959], ["N", 0.8177, 0.6723, 0.6082], ["O", 0.3677, 0.1365, 0.2584], ["Mg", 0.0951, 0.4686, 0.4322], ["Mg", 0.4972, 0.4193, 0.6166], ["Mg", 0.572, 0.5701, 0.9652], ["N", 0.8467, 0.0232, 0.2821], ["O", 0.0217, 0.2961, 0.6151], ["O", 0.3624, 0.9027, 0.3221], ["Mg", 0.2856, 0.5624, 0.5437], ["La", 0.6732, 0.0719, 0.1861], ["O", 0.568, 0.049, 0.3781], ["Mg", 0.4815, 0.7103, 0.1184], ["Mg", 0.7159, 0.523, 0.5646], ["Mg", 0.811, 0.6552, 0.7885], ["Mg", 0.9845, 0.6437, 0.6525], ["Mg", 0.1358, 0.0131, 0.0602]]}, "run_times": ["r²SCAN and HSE06 on the channel's crystal in our DFT code (8 atoms): 26 s on 16 vCPUs (Intel Xeon).", "melt, quench and vibrations of the glass with PET-MAD, 6 runs (132 atoms): 1,288 to 1,425 s each on 4 vCPUs (Intel Xeon).", "r²SCAN relaxation of the glass in our DFT code, 6 runs (132 atoms): 103 to 543 s each on 16 vCPUs (AMD EPYC).", "levels of the glass in our DFT code, once with HSE06 and twice with dielectric-dependent PBE0, 6 runs (132 atoms): 415 to 891 s each on 16 vCPUs (AMD EPYC, Intel Xeon).", "melt and quench of the insulator on the channel with PET-MAD, 10 runs (253 atoms): 790 to 1,354 s each on 16 vCPUs (AMD EPYC, Intel Xeon).", "r²SCAN relaxation of the stack in our DFT code, 10 runs (253 atoms): 148 to 351 s each on 16 vCPUs (AMD EPYC)."]}